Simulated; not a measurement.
{"formula": "PdCu2Zn6", "space_group": "P-62m", "property": "optical response and colour of a metal", "method": {"name": "r²SCAN", "program": "dft", "known_error": "In our tests on 21 metals, its reflectance near 633 nm missed the measured one by 4 percentage points in the median, but by 19 to 28 in copper, TiN and AuAl₂, and in an earlier test by 38 in VN."}, "notes": ["The spectrum is that of independent particles, without local fields or spin–orbit coupling. The free electrons' damping isn't calculated, but taken as 0.1 eV. The transitions between bands are smeared by 0.1 eV, and their lifetimes, which would smooth peaks and dips, are left out.", "A reflectance is a flat surface's at normal incidence, and the colour is that of its mirror reflection in daylight. They and ε are means over polarisations. The film is free-standing and has that mean ε, and the sunlight is AM1.5G. The sphere is far smaller than the wavelength, and a value for a range is a mean over photon energy. The dip is the lowest clear local minimum from 390 to 750 nm, and its place is only rough.", "r²SCAN puts the filled d bands of Cu too high, so any transitions from them begin too low, in a true metal by some tenths of an eV.", "The lowest plasmon is taken as the first energy at which ε₁ rises through zero with an ε₂ under 2, or under 5 if that zero is sharp. The strongest peak of energy loss can lie far higher. Over 8 eV ε₁ often grazes zero, so the plasmon can be many eV wide, and another zero could have counted. Its energy hasn't been tested against measurement."], "values": {"unscreened_plasma_energy_of_free_electrons_eV": 7.42, "least_unscreened_plasma_energy_over_polarisations_eV": 6.42, "polarisation_of_plasmon_and_onset": "across c", "lowest_plasmon_eV": 12.44, "interband_onset_eV": null, "reflectance_percent": {"450 nm": 61, "550 nm": 59, "633 nm": 74, "650 nm": 75}, "permittivity_at_633_nm": {"ε1": -14, "ε2": 14}, "dip_in_reflectance": {"wavelength_nm": 520, "reflectance_percent": 55}, "interband_ε2": {"0.5 eV": 106, "0.75 eV": 41, "1 eV": 34, "1.25 eV": 16, "1.5 eV": 14, "2 eV": 12, "3 eV": 14, "5 eV": 5.0}, "plasmonic_quality_−ε1/ε2_at_633_nm": 1.1, "colour_CIELAB": {"L*": 83, "a*": 10, "b*": 2, "C*": 10}, "sunlight_absorbed_by_an_opaque_piece_percent": 24, "daylight_through_a_10_nm_film_percent": 29, "width_of_hyperbolic_range_eV": 0.0, "absorption_of_a_small_sphere_in_water_um2_per_um3": {"400 to 700 nm": 16, "700 to 1350 nm": 2.6}, "mean_interband_ε2_from_800_to_2500_nm": 35}, "structure": {"cell": {"a": 7.252, "c": 2.661}, "sites": [["Pd", "1a", 0, 0, 0], ["Cu", "2d", "1/3", "2/3", 0.5], ["Zn", "3f", 0.3669, 0, 0], ["Zn", "3g", 0.6901, 0, 0.5]], "relaxed_in": "r²SCAN", "starting_structure": "a calculated one from the Alexandria database"}, "ground_state": {"method": "r²SCAN", "program": "dft", "energy_above_hull_meV_per_atom": 82, "magnetic_order": "none"}, "notes_on_the_results": {"notes": ["The free electrons' plasma energy is 7.42 eV (7.9 across c and 6.4 along c). The plasmon is given for light polarised across c, where the crystal conducts best. With the transitions between bands, the lowest plasmon lies at 12.44 eV, where that polarisation's ε₁ rises through zero and ε₂, with the free electrons' part, is 1.2.", "Up to 8 eV, the mean ε₂ of the transitions between bands has a local peak of 17 at 2.6 eV. For light polarised across c, the ε₂ of the transitions between bands is already over 1 at 0.3 eV, the lowest energy that is looked at, so no onset is given. A clear window, in which it stays under 1 just above the plasmon, is looked for only where the plasmon lies under 5 eV.", "At 633 nm, depending on the polarisation, it reflects 76% across c and 70% along c, a contrast of 6 points.", "Between 0.5 and 5 eV, a small sphere of it in water absorbs with its most prominent peak at 2.28 eV, where its cross-section for each volume is 20 μm² per μm³ and ε is −5.0 + 11i for the polarisation that absorbs most. By 5 eV that cross-section has risen further, to 103. The sphere's plasmon needs ε₁ near −3.5 and a small ε₂."]}, "run_times": {"this_property": ["r²SCAN single point with independent-particle optics (9 atoms, 576 k-points, 110 bands, k·p interpolation between the k-points): 60 s on 4 vCPUs (AMD EPYC)."]}}